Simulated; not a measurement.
{"material": "BaTiO₃/K₀.₅Na₀.₅SbO₃ on SrTiO₃(001)", "family": "junctions of perovskite oxides", "design": {"substrate": "SrTiO3", "face": "001", "first": "BaTiO3", "second": "K0.5Na0.5SbO3"}, "junction": "BaTiO₃/K₀.₅Na₀.₅SbO₃ on SrTiO₃(001)", "structure": "perovskite", "substrate": "SrTiO₃", "face": "(001)", "method": {"program": "dft", "version": "0.2.0 for most permittivities and relaxations of superlattices", "settings": "PAW at 520 eV. Each layer is relaxed in r²SCAN as a strained bulk crystal. Its band edges are those of a dielectric-dependent hybrid, which is PBE0 with its share of exact exchange set once to the inverse of the layer's electronic permittivity in r²SCAN. r²SCAN adds the shifts from a finer k-mesh and from spin–orbit coupling. The potentials at the atoms of an r²SCAN superlattice line up the two layers, whose middles are held while the interfaces relax, and the barriers are the mean of its two interfaces'."}, "check_against_measurements": {"summary": "The barrier for holes was compared with five measured junctions (Schafranek et al., 2011; Treske et al., 2015; Baniecki et al., 2017; Kim et al., 2019; Hoffmann et al., 2026), which are too few for a verdict. Two of the five are photoemission values that their authors think 0.3 and 0.4 eV too small, and two more junctions were left out since laboratories disagree. Its mean error was 0.58 eV in a value, more than the measured values' mean size of 0.34 eV, and 0.43 eV in a change between two junctions, which beats predicting no change (0.73 eV) only through one of the five. Two barriers calculated as 1.1 eV were measured as 0.16 and 0.30 eV, and one calculated as −0.54 eV as 0.15 eV. HSE06, which hadn't been chosen beforehand, did better on the same five, with 0.37 eV in a value and 0.16 eV in a change. The barrier for electrons did worse than predicting no change, with a mean error of 1.2 eV on six junctions, whose values were derived from valence offsets and gaps, or from tunnelling fits that their authors call underestimates (Kim et al., 2017 and 2019; Cho et al., 2021). Alloys and the gaps are unchecked.", "properties": {"barrier for holes": {"bar": "missed, with too few cases, an error in a change of 0.43 eV, against a bar of 0.35 and 0.73 for predicting no change, and an error in a value of 0.58 eV, against a bar of 0.17", "least_change_taken_as_resolved": "0.75 eV"}}, "failed": {"barrier for electrons": "an error in a change of 0.83 eV, against a bar of 0.13 and 0.27 for predicting no change"}}, "warnings": "An alloy is one small ordered cell, the interfaces are undoped, and the atoms don't vibrate. Whether a layer could be grown, or would relax its strain, separate or take another structure, is untested. Each bulk layer keeps a centre of inversion, so a ferroelectric is calculated unpolarised. The superlattice's free planes can polarise. In five junctions with a titanate, barring their moves in the plane changed the r²SCAN line-up by up to 0.05 eV. Relaxed in the DFT code's r²SCAN, eleven alloys' lattice constants lay from 0.1% below to 0.8% above the interpolated ones, so an alloy's strains can be out by that much. Two B cations in equal amounts are in rock-salt order, whose gap may be far from a random alloy's. The layers share an AO plane at one interface and a BO₂ plane at the other, and the barriers are the mean of the two. Those planes leave no charge even where the cations' valences differ, so any electron gas is left out.", "definitions": "The barrier for electrons is the second layer's conduction edge less the first's, and that for holes is the first's valence edge less the second's. Of the four methods, the last is the result, and the only one that the check against measurements speaks of. The substrate only sets the lattice in the plane. Strain is positive under tension, against a lattice that in an alloy is interpolated linearly between calculated ones.", "barriers_from_the_first_layer_into_the_second_eV": {"r²SCAN": {"electrons": -1.387, "holes": 0.358}, "HSE06": {"electrons": -1.805, "holes": 0.515}, "dielectric-dependent hybrid": {"electrons": -1.604, "holes": 0.925}, "that hybrid with spin–orbit coupling": {"electrons": -1.59, "holes": 0.927}}, "calculated_alignment": "staggered (type II)", "layers": [{"material": "BaTiO₃", "is_an_ordered_model_of_an_alloy": false, "strains_along_the_cell_vectors_in_the_plane_percent": [-2.21, -2.21], "principal_strains_in_the_plane_percent": [-2.21, -2.21], "strain_along_the_growth_percent": 1.7, "mean_bonds_A": {"Ti–O": 1.979}, "mean_B_O_B_angles_degrees": {"in the plane": 180.0, "across the plane": 180.0}, "electronic_permittivity_r2scan": 6.0, "share_of_exact_exchange": 0.167, "orbitals_of_the_edges_r2scan": {"valence": {"O 2p": 1.0}, "conduction": {"Ti 3d": 1.0}}, "gap_eV": {"r²SCAN": 2.156, "HSE06": 3.223, "dielectric-dependent hybrid": 3.214, "that hybrid with spin–orbit coupling": 3.203}, "structure_before_relaxing_A": {"symbols": ["O", "O", "O", "O", "O", "O", "O", "O", "O", "O", "O", "O", "Ti", "Ti", "Ti", "Ti", "Ba", "Ba", "Ba", "Ba"], "cell": [[5.524, 0.0, 0.0], [0.0, 5.524, 0.0], [0.0, 0.0, 8.095968]], "positions": [[1.2429, 1.5191, -0.202422], [4.0049, 1.2429, 0.202422], [1.5191, 4.2811, -0.202422], [4.2811, 4.0049, 0.202422], [0.276169, 0.0, 2.023992], [2.485831, 2.762, 2.023992], [1.2429, 1.5191, 4.250406], [4.0049, 1.2429, 3.845562], [1.5191, 4.2811, 4.250406], [4.2811, 4.0049, 3.845562], [-0.276169, 0.0, 6.071976], [3.038169, 2.762, 6.071976], [0.0, 0.0, 0.0], [2.762, 2.762, 0.0], [0.0, 0.0, 4.047984], [2.762, 2.762, 4.047984], [2.762, 0.0, 2.023992], [0.0, 2.762, 2.023992], [2.762, 0.0, 6.071976], [0.0, 2.762, 6.071976]]}, "structure_after_relaxing_A": {"symbols": ["O", "O", "O", "O", "O", "O", "O", "O", "O", "O", "O", "O", "Ti", "Ti", "Ti", "Ti", "Ba", "Ba", "Ba", "Ba"], "cell": [[5.524, 0.0, 0.0], [0.0, 5.524, 0.0], [0.0, 0.0, 8.123792]], "positions": [[1.380992, 1.381013, 8.123798], [4.142992, 1.380987, -5e-06], [1.381008, 4.143013, 8.123798], [4.143008, 4.142987, -5e-06], [5e-06, 1.4e-05, 2.030948], [2.761995, 2.762014, 2.030948], [1.380992, 1.381013, 4.061891], [4.142992, 1.380987, 4.061901], [1.381008, 4.143013, 4.061891], [4.143008, 4.142987, 4.061901], [5.523995, -1.4e-05, 6.092844], [2.762005, 2.761986, 6.092844], [0.0, 0.0, 0.0], [2.762, 2.762, 0.0], [0.0, 0.0, 4.061896], [2.762, 2.762, 4.061896], [2.76201, 2.3e-05, 2.030948], [-1e-05, 2.762023, 2.030948], [2.76199, -2.3e-05, 6.092844], [1e-05, 2.761977, 6.092844]]}}, {"material": "K₀.₅Na₀.₅SbO₃", "is_an_ordered_model_of_an_alloy": true, "strains_along_the_cell_vectors_in_the_plane_percent": [0.15, 0.15], "principal_strains_in_the_plane_percent": [0.15, 0.15], "strain_along_the_growth_percent": 0.66, "mean_bonds_A": {"Sb–O": 1.982}, "mean_B_O_B_angles_degrees": {"in the plane": 162.1, "across the plane": 162.2}, "electronic_permittivity_r2scan": 4.2, "share_of_exact_exchange": 0.238, "orbitals_of_the_edges_r2scan": {"valence": {"O 2p": 0.999}, "conduction": {"O 2s": 0.151, "O 2p": 0.489, "Sb 5s": 0.33, "K 4s": 0.013, "Na 3s": 0.015}}, "gap_eV": {"r²SCAN": 1.127, "HSE06": 1.933, "dielectric-dependent hybrid": 2.535, "that hybrid with spin–orbit coupling": 2.54}, "structure_before_relaxing_A": {"symbols": ["O", "O", "O", "O", "O", "O", "O", "O", "O", "O", "O", "O", "Sb", "Sb", "Sb", "Sb", "K", "Na", "K", "Na"], "cell": [[5.524, 0.0, 0.0], [0.0, 5.524, 0.0], [0.0, 0.0, 7.794219]], "positions": [[1.2429, 1.5191, -0.194851], [4.0049, 1.2429, 0.194851], [1.5191, 4.2811, -0.194851], [4.2811, 4.0049, 0.194851], [0.276207, 0.0, 1.948555], [2.485793, 2.762, 1.948555], [1.2429, 1.5191, 4.09196], [4.0049, 1.2429, 3.702259], [1.5191, 4.2811, 4.09196], [4.2811, 4.0049, 3.702259], [-0.276207, 0.0, 5.845665], [3.038207, 2.762, 5.845665], [0.0, 0.0, 0.0], [2.762, 2.762, 0.0], [0.0, 0.0, 3.89711], [2.762, 2.762, 3.89711], [2.762, 0.0, 1.948555], [0.0, 2.762, 1.948555], [2.762, 0.0, 5.845665], [0.0, 2.762, 5.845665]]}, "structure_after_relaxing_A": {"symbols": ["O", "O", "O", "O", "O", "O", "O", "O", "O", "O", "O", "O", "Sb", "Sb", "Sb", "Sb", "K", "Na", "K", "Na"], "cell": [[5.524, 0.0, 0.0], [0.0, 5.524, 0.0], [0.0, 0.0, 7.852325]], "positions": [[1.184198, 1.577803, 7.568361], [3.987895, 1.225893, 1e-06], [1.536105, 4.298107, 7.852324], [4.339802, 3.946197, 0.283964], [0.14879, 0.268087, 1.963081], [2.493908, 2.613235, 1.963081], [1.184198, 1.577803, 4.210126], [3.987895, 1.225893, 3.926161], [1.536105, 4.298107, 3.926164], [4.339802, 3.946197, 3.642199], [5.37521, -0.268087, 5.889244], [3.030092, 2.910765, 5.889244], [-0.0, -0.0, -0.0], [2.762, 2.762, -0.0], [-0.0, -0.0, 3.926163], [2.762, 2.762, 3.926163], [2.805374, -0.043367, 1.963081], [0.057631, 2.704575, 1.963081], [2.718626, 0.043367, 5.889244], [-0.057631, 2.819425, 5.889244]]}}], "superlattice": {"thicknesses_A": {"BaTiO₃": 22.3, "K₀.₅Na₀.₅SbO₃": 25.5}, "atoms_held": [1, 3, 6, 8, 11, 14, 17, 20, 23, 26, 29, 31, 34, 36, 39, 42, 45, 48, 51, 53, 56, 59, 63, 66, 70, 73, 76, 79, 82, 85, 89, 92, 95, 98, 102, 105, 108, 111, 115, 118], "structure_before_relaxing_A": {"symbols": ["O", "O", "O", "O", "O", "O", "O", "O", "O", "O", "O", "O", "O", "O", "O", "O", "O", "O", "O", "O", "O", "O", "O", "O", "O", "O", "O", "O", "O", "O", "O", "O", "O", "Ti", "Ti", "Ti", "Ti", "Ti", "Ti", "Ti", "Ti", "Ti", "Ti", "Ti", "Ba", "Ba", "Ba", "Ba", "Ba", "Ba", "Ba", "Ba", "Ba", "Ba", "Ba", "O", "O", "O", "O", "O", "O", "O", "O", "O", "O", "O", "O", "O", "O", "O", "O", "O", "O", "O", "O", "O", "O", "O", "O", "O", "O", "O", "O", "O", "O", "O", "O", "O", "O", "O", "O", "O", "O", "O", "Sb", "Sb", "Sb", "Sb", "Sb", "Sb", "Sb", "Sb", "Sb", "Sb", "Sb", "Sb", "Sb", "K", "K", "K", "Na", "Na", "Na", "K", "K", "K", "K", "Na", "Na", "Na"], "cell": [[5.524, 0.0, 0.0], [0.0, 5.524, 0.0], [0.0, 0.0, 47.860484]], "positions": [[1.380992, 1.381013, 6e-06], [1.380992, 1.381013, 8.123798], [1.380992, 1.381013, 16.24759], [4.142992, 1.380987, 8.123787], [4.142992, 1.380987, 16.247579], [1.381008, 4.143013, 6e-06], [1.381008, 4.143013, 8.123798], [1.381008, 4.143013, 16.24759], [4.143008, 4.142987, 8.123787], [4.143008, 4.142987, 16.247579], [5e-06, 1.4e-05, 2.030948], [5e-06, 1.4e-05, 10.15474], [5e-06, 1.4e-05, 18.278532], [2.761995, 2.762014, 2.030948], [2.761995, 2.762014, 10.15474], [2.761995, 2.762014, 18.278532], [1.380992, 1.381013, 4.061891], [1.380992, 1.381013, 12.185683], [1.380992, 1.381013, 20.309475], [4.142992, 1.380987, 4.061901], [4.142992, 1.380987, 12.185693], [4.142992, 1.380987, 20.309485], [1.381008, 4.143013, 4.061891], [1.381008, 4.143013, 12.185683], [1.381008, 4.143013, 20.309475], [4.143008, 4.142987, 4.061901], [4.143008, 4.142987, 12.185693], [4.143008, 4.142987, 20.309485], [5.523995, 5.523986, 6.092844], [5.523995, 5.523986, 14.216636], [2.762005, 2.761986, 6.092844], [2.762005, 2.761986, 14.216636], [2.762005, 2.761986, 22.340428], [0.0, 0.0, -0.0], [0.0, 0.0, 8.123792], [0.0, 0.0, 16.247584], [2.762, 2.762, 8.123792], [2.762, 2.762, 16.247584], [0.0, 0.0, 4.061896], [0.0, 0.0, 12.185688], [0.0, 0.0, 20.30948], [2.762, 2.762, 4.061896], [2.762, 2.762, 12.185688], [2.762, 2.762, 20.30948], [2.76201, 2.3e-05, 2.030948], [2.76201, 2.3e-05, 10.15474], [2.76201, 2.3e-05, 18.278532], [5.52399, 2.762023, 2.030948], [5.52399, 2.762023, 10.15474], [5.52399, 2.762023, 18.278532], [2.76199, 5.523977, 6.092844], [2.76199, 5.523977, 14.216636], [1e-05, 2.761977, 6.092844], [1e-05, 2.761977, 14.216636], [1e-05, 2.761977, 22.340428], [1.184198, 1.577803, 24.019545], [1.184198, 1.577803, 31.87187], [1.184198, 1.577803, 39.724195], [3.987895, 1.225893, 24.30351], [3.987895, 1.225893, 32.155835], [3.987895, 1.225893, 40.00816], [3.987895, 1.225893, 1e-06], [1.536105, 4.298107, 24.303508], [1.536105, 4.298107, 32.155833], [1.536105, 4.298107, 40.008158], [4.339802, 3.946197, 24.587473], [4.339802, 3.946197, 32.439798], [4.339802, 3.946197, 40.292123], [4.339802, 3.946197, 0.283964], [0.14879, 0.268087, 26.26659], [0.14879, 0.268087, 34.118915], [0.14879, 0.268087, 41.97124], [2.493908, 2.613235, 26.26659], [2.493908, 2.613235, 34.118915], [2.493908, 2.613235, 41.97124], [1.184198, 1.577803, 28.513635], [1.184198, 1.577803, 36.36596], [1.184198, 1.577803, 44.218285], [3.987895, 1.225893, 28.22967], [3.987895, 1.225893, 36.081995], [3.987895, 1.225893, 43.93432], [1.536105, 4.298107, 28.229673], [1.536105, 4.298107, 36.081998], [1.536105, 4.298107, 43.934323], [4.339802, 3.946197, 27.945708], [4.339802, 3.946197, 35.798033], [4.339802, 3.946197, 43.650358], [5.37521, 5.255913, 22.340428], [5.37521, 5.255913, 30.192753], [5.37521, 5.255913, 38.045078], [5.37521, 5.255913, 45.897403], [3.030092, 2.910765, 30.192753], [3.030092, 2.910765, 38.045078], [3.030092, 2.910765, 45.897403], [0.0, 0.0, 24.303509], [0.0, 0.0, 32.155834], [0.0, 0.0, 40.008159], [2.762, 2.762, 24.303509], [2.762, 2.762, 32.155834], [2.762, 2.762, 40.008159], [2.762, 2.762, -0.0], [0.0, 0.0, 28.229672], [0.0, 0.0, 36.081997], [0.0, 0.0, 43.934322], [2.762, 2.762, 28.229672], [2.762, 2.762, 36.081997], [2.762, 2.762, 43.934322], [2.805374, 5.480633, 26.26659], [2.805374, 5.480633, 34.118915], [2.805374, 5.480633, 41.97124], [0.057631, 2.704575, 26.26659], [0.057631, 2.704575, 34.118915], [0.057631, 2.704575, 41.97124], [2.718626, 0.043367, 22.340428], [2.718626, 0.043367, 30.192753], [2.718626, 0.043367, 38.045078], [2.718626, 0.043367, 45.897403], [5.466369, 2.819425, 30.192753], [5.466369, 2.819425, 38.045078], [5.466369, 2.819425, 45.897403]]}, "structure_after_relaxing_A": {"symbols": ["O", "O", "O", "O", "O", "O", "O", "O", "O", "O", "O", "O", "O", "O", "O", "O", "O", "O", "O", "O", "O", "O", "O", "O", "O", "O", "O", "O", "O", "O", "O", "O", "O", "Ti", "Ti", "Ti", "Ti", "Ti", "Ti", "Ti", "Ti", "Ti", "Ti", "Ti", "Ba", "Ba", "Ba", "Ba", "Ba", "Ba", "Ba", "Ba", "Ba", "Ba", "Ba", "O", "O", "O", "O", "O", "O", "O", "O", "O", "O", "O", "O", "O", "O", "O", "O", "O", "O", "O", "O", "O", "O", "O", "O", "O", "O", "O", "O", "O", "O", "O", "O", "O", "O", "O", "O", "O", "O", "O", "Sb", "Sb", "Sb", "Sb", "Sb", "Sb", "Sb", "Sb", "Sb", "Sb", "Sb", "Sb", "Sb", "K", "K", "K", "Na", "Na", "Na", "K", "K", "K", "K", "Na", "Na", "Na"], "cell": [[5.524, 0.0, 0.0], [0.0, 5.524, 0.0], [0.0, 0.0, 47.860484]], "positions": [[1.355378, 1.389588, -0.067272], [1.380992, 1.381013, 8.123798], [1.380031, 1.382157, 16.231407], [4.142992, 1.380987, 8.123787], [4.141187, 1.381566, 16.233592], [1.364284, 4.149803, 0.001974], [1.381008, 4.143013, 8.123798], [1.380501, 4.145156, 16.233638], [4.143008, 4.142987, 8.123787], [4.14179, 4.14475, 16.235511], [0.017677, 0.012685, 2.113599], [5e-06, 1.4e-05, 10.15474], [0.001245, 0.005739, 18.264389], [2.739381, 2.743844, 1.974223], [2.761995, 2.762014, 10.15474], [2.756136, 2.76053, 18.262949], [1.38784, 1.387028, 4.087158], [1.380992, 1.381013, 12.185683], [1.370357, 1.387455, 20.276144], [4.134788, 1.387067, 4.074988], [4.142992, 1.380987, 12.185693], [4.149988, 1.3948, 20.258695], [1.388532, 4.134473, 4.077292], [1.381008, 4.143013, 12.185683], [1.364791, 4.133104, 20.258287], [4.133695, 4.134805, 4.066215], [4.143008, 4.142987, 12.185693], [4.141232, 4.140675, 20.237535], [5.522137, 5.522205, 6.147134], [5.523995, 5.523986, 14.216636], [2.763863, 2.763953, 6.077847], [2.762005, 2.761986, 14.216636], [2.804838, 2.808521, 22.341174], [-0.016051, -0.010906, -0.151785], [0.0, 0.0, 8.123792], [-0.001029, 0.000872, 16.228823], [2.762, 2.762, 8.123792], [2.760646, 2.762568, 16.230861], [0.001467, 0.004412, 4.002146], [0.0, 0.0, 12.185688], [-0.00424, 0.002668, 20.254509], [2.759926, 2.763891, 4.150336], [2.762, 2.762, 12.185688], [2.765846, 2.772962, 20.256226], [2.759249, 0.002501, 2.056605], [2.76201, 2.3e-05, 10.15474], [2.75873, 0.003884, 18.279336], [5.523364, 2.761761, 2.052153], [5.52399, 2.762023, 10.15474], [5.52311, 2.76324, 18.254091], [2.762315, 5.524365, 6.105659], [2.76199, 5.523977, 14.216636], [-0.000508, 2.762845, 6.105004], [1e-05, 2.761977, 14.216636], [2e-06, 2.76274, 22.200716], [1.24103, 1.520885, 24.225369], [1.184198, 1.577803, 31.87187], [1.185167, 1.575783, 39.716631], [4.024497, 1.249665, 24.286871], [3.987895, 1.225893, 32.155835], [3.990223, 1.229659, 40.005217], [4.167823, 1.379616, 0.020065], [1.511878, 4.260798, 24.288235], [1.536105, 4.298107, 32.155833], [1.531804, 4.295315, 39.99446], [4.335509, 3.95016, 24.523379], [4.339802, 3.946197, 32.439798], [4.33698, 3.948593, 40.285776], [4.156989, 4.161349, 0.093515], [0.112733, 0.21327, 26.283022], [0.14879, 0.268087, 34.118915], [0.150663, 0.258931, 41.949998], [2.549664, 2.648051, 26.283207], [2.493908, 2.613235, 34.118915], [2.490967, 2.625723, 41.953186], [1.181681, 1.580303, 28.496024], [1.184198, 1.577803, 36.36596], [1.170997, 1.593856, 44.164604], [3.985134, 1.215401, 28.239775], [3.987895, 1.225893, 36.081995], [3.973561, 1.215155, 43.905821], [1.546188, 4.30052, 28.238803], [1.536105, 4.298107, 36.081998], [1.545505, 4.311907, 43.94022], [4.35237, 3.933584, 27.97806], [4.339802, 3.946197, 35.798033], [4.348676, 3.938461, 43.671838], [5.476943, 5.480447, 22.34161], [5.37922, 5.257517, 30.200033], [5.37521, 5.255913, 38.045078], [5.433064, 5.397695, 45.865723], [3.028151, 2.906869, 30.200043], [3.030092, 2.910765, 38.045078], [2.971761, 2.857126, 45.864642], [0.009155, -0.005023, 24.316234], [0.0, 0.0, 32.155834], [-0.001162, -0.000631, 39.995354], [2.767165, 2.752524, 24.316449], [2.762, 2.762, 32.155834], [2.760715, 2.763104, 39.997767], [2.764375, 2.767662, -0.033508], [0.000191, -0.007804, 28.240439], [0.0, 0.0, 36.081997], [0.0026, 0.006693, 43.899956], [2.770109, 2.761749, 28.24044], [2.762, 2.762, 36.081997], [2.756773, 2.75943, 43.908633], [2.796917, 5.488872, 26.254993], [2.805374, 5.480633, 34.118915], [2.802105, 5.478337, 41.95566], [0.072977, 2.690997, 26.297545], [0.057631, 2.704575, 34.118915], [0.053088, 2.702198, 41.959842], [2.745597, 0.01698, 22.1904], [2.719073, 0.042748, 30.197063], [2.718626, 0.043367, 38.045078], [2.740884, 0.029414, 45.929702], [5.468248, 2.817576, 30.189788], [5.466369, 2.819425, 38.045078], [5.470653, 2.791827, 45.904035]]}}, "run_times": ["r²SCAN relaxation of a strained layer in the DFT code, 4 runs (20 atoms): 26 to 37 s each on 16 vCPUs (AMD EPYC, Intel Xeon).", "r²SCAN bands and permittivity of a strained layer in the DFT code, 2 runs (20 atoms): 29 to 126 s each on 16 vCPUs (AMD EPYC).", "r²SCAN, HSE06, dielectric-dependent hybrid and spin–orbit levels of a strained layer in the DFT code, 2 runs (20 atoms): 61 to 86 s each on 16 vCPUs (AMD EPYC).", "r²SCAN relaxation of the superlattice (120 atoms): 472 s on 16 vCPUs (Intel Xeon)."]}